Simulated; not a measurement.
{"formula": "Zr3Ag2Ga4", "space_group": "C2/m", "property": "relaxed structure and formation energy", "method": {"name": "r²SCAN", "program": "dft", "known_error": "On alloys and other crystals with few anions or none in our tests, it missed measured formation enthalpies by 0.05 eV per atom and volumes by 1.5% on average. Its competing phases and elements may have used any of our builds. Put on one zero, their energies agreed within 0.13 meV per atom in nine of ten, but about one magnetic run in fifty ended in another state."}, "notes": ["The hull is built from a list of measured and predicted phases of these elements, in the same method. Most of those were relaxed by a learned potential and then loosely by DFT, which in a few left the potential's cell as it was.", "In our tests the cohesive energies of 22 transition metals missed by 0.4 eV per atom on average, and a compound carries its elements' errors in proportion.", "The states at the Fermi level are averaged over about 0.1 eV.", "A label such as Zr1 counts that element's sites, in the structure's order.", "The formation energy is relative to ω-Zr (lower in r²SCAN than its usual form), fcc Ag and α-Ga.", "Our list of phases has no other structure of this formula, so none was compared."], "structure": {"cell": {"a": 10.018, "b": 4.389, "c": 8.266, "beta": 116.51}, "sites": [["Zr", "2a", 0, 0, 0], ["Zr", "4i", 0.3407, 0, 0.3252], ["Ag", "4i", 0.3719, 0, 0.7068], ["Ga", "4i", 0.062, 0, 0.3958], ["Ga", "4i", 0.2811, 0, 0.9481]], "relaxed_in": "r²SCAN", "before_relaxation": {"source": "a calculated one from the Alexandria database", "space_group": "C2/m", "cell": {"a": 10.069, "b": 4.441, "c": 8.342, "beta": 117.17}, "sites": [["Zr", "2a", 0, 0, 0], ["Zr", "4i", 0.3399, 0, 0.3255], ["Ag", "4i", 0.3739, 0, 0.7087], ["Ga", "4i", 0.0607, 0, 0.3943], ["Ga", "4i", 0.2818, 0, 0.9488]]}}, "values": {"formation_energy_eV_per_atom": -0.438, "energy_above_hull_meV_per_atom": 104, "cohesive_energy_eV_per_atom": 4.23, "band_gap_eV": 0.0, "states_at_fermi_level_per_eV_per_atom": 0.43, "unenhanced_sommerfeld_coefficient_mJ_per_K2_per_mol_of_atoms": 1.0, "density_g_per_cm3": 7.85, "volume_Å3_per_atom": 18.07, "magnetic_order": "none", "dimensions_of_bonding": 3, "is_polar": false, "nearest_neighbours_Å": {"Ga–Ga": 2.53, "Ag–Ga": 2.54, "Zr–Ga": 2.9}, "neighbours": {"Zr1": "8 Ga (4 at 2.99, 2 at 3.03 and 2 at 3.05 Å), 4 Ag at 3.09 Å and 2 Zr at 3.27 Å", "Zr2": "8 Ga at 2.90 to 3.10 Å, 4 Ag (2 at 2.99, 1 at 3.01 and 1 at 3.03 Å) and 2 Zr at 3.21 and 3.27 Å", "Ag": "4 Ga (3 at 2.54 and 1 at 3.02 Å) and 6 Zr at 2.99 to 3.09 Å", "Ga1": "1 Ga at 2.53 Å, 3 Ag (2 at 2.54 and 1 at 3.02 Å) and 6 Zr at 2.99 to 3.10 Å", "Ga2": "2 Ga at 2.53 Å, 1 Ag at 2.54 Å and 6 Zr (1 at 2.90, 4 at 2.99 and 1 at 3.03 Å)"}, "shortest_distances_of_other_pairs_Å": {"Ag–Ag": 3.87}, "lowest_mixture_of_other_formulas": [{"formula": "Zr2Ga3", "space_group": "Fdd2", "share_of_atoms": 0.556, "formation_energy_eV_per_atom": -0.686, "structure_is_from": "the Materials Project"}, {"formula": "ZrGa", "space_group": "I4_1/amd", "share_of_atoms": 0.222, "formation_energy_eV_per_atom": -0.724, "structure_is_from": "the Materials Project"}, {"formula": "Ag", "share_of_atoms": 0.222}], "energy_above_that_mixture_meV_per_atom": 104}, "notes_on_the_results": {"notes": ["DFT reaches this structure both by itself and after a learned potential has taken the relaxation's first steps. No distortion of lower symmetry was looked for, except any that an order of spins or orbitals brings, so the crystal may be unstable against one.", "No lower state came from starting with parallel or opposed spins."]}, "run_times": {"relaxation_and_ground_state": ["The learned potential PET-MAD, first guess at the structure, which DFT may not use (9 atoms): 13 s on 4 vCPUs (AMD EPYC).", "r²SCAN single point, 10 runs (9 atoms): from 7 s (192 k-points, light settings) to 19 s (192 k-points, spin-polarised, light settings) on 4 vCPUs, summing to 1.9 min.", "r²SCAN single point, 4 runs: from 6 s (9 atoms, 576 k-points) to 24 s (18 atoms, 120 k-points, spin-polarised, light settings) on 16 vCPUs, summing to 46 s.", "r²SCAN relaxation, 3 runs (9 atoms): from 3 s (100 k-points, 4 steps) to 27 s (240 k-points, 8 steps) on 16 vCPUs, summing to 41 s.", "r²SCAN single point with band energies (9 atoms, 288 k-points, bands at 414 k-points): 8 s on 16 vCPUs (AMD EPYC).", "Together these used 34 vCPU-minutes."]}}